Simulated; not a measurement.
{"formula": "RbY6C2Br12", "space_group": "P-1", "property": "electric field gradients and quadrupole couplings", "method": {"name": "r²SCAN+rVV10", "program": "dft", "known_error": "In our tests on 74 crystals, none a known magnet or with a U, 83 quadrupole couplings lay typically 10% from the measured ones, but small ones can be far off, and in four salts with nearly degenerate d orbitals Fe's Mössbauer splittings were mostly 1.6 to 3 times too large."}, "notes": ["The gradients are for atoms at rest. Vzz is the tensor's principal value of largest size. A coupling is the size of eQVzz/h, for the isotope's tabulated quadrupole moment Q (Stone, IAEA, INDC(NDS)-0833, 2021). A site's number counts its element's sites in the structure's order.", "The gradients are those of the magnetic state, whose order, uneven filling of the orbitals or slight distortion can give a site a gradient or an asymmetry that the structure's symmetry forbids. Where it makes a site's atoms differ, the largest is given. An NQR line leaves out the hyperfine field of that order, which would split it.", "The remaining notes are on the crystal's structure and ground state.", "r²SCAN+rVV10 can choose the wrong magnetic order, or give one to a crystal that really has none."], "caution": "Some of these results are doubtful; see the notes after them.", "values": {"sites": {"Rb": {"Vzz_1e21_V_per_m2": -1.94, "asymmetry": 0.34, "isotope": "87Rb", "quadrupole_coupling_size_MHz": 6.27, "highest_NQR_line_MHz": 3.2}, "Y1": {"Vzz_1e21_V_per_m2": 3.77, "asymmetry": 0.91}, "Y2": {"Vzz_1e21_V_per_m2": -9.34, "asymmetry": 0.22}, "Y3": {"Vzz_1e21_V_per_m2": -4.18, "asymmetry": 0.32}, "C": {"Vzz_1e21_V_per_m2": -1.79, "asymmetry": 0.03}, "Br1": {"Vzz_1e21_V_per_m2": -8.74, "asymmetry": 0.57, "Vzz_axis": "at 86° to its shortest bond (to Y)", "isotope": "79Br", "quadrupole_coupling_size_MHz": 65.2, "highest_NQR_line_MHz": 34.3}, "Br2": {"Vzz_1e21_V_per_m2": -12.3, "asymmetry": 0.88, "Vzz_axis": "at 82° to its shortest bond (to Y)", "isotope": "79Br", "quadrupole_coupling_size_MHz": 92.1, "highest_NQR_line_MHz": 51.6}, "Br3": {"Vzz_1e21_V_per_m2": -8.84, "asymmetry": 0.75, "Vzz_axis": "at 84° to its shortest bond (to Y)", "isotope": "79Br", "quadrupole_coupling_size_MHz": 66.0, "highest_NQR_line_MHz": 36.0}, "Br4": {"Vzz_1e21_V_per_m2": -12.3, "asymmetry": 0.64, "Vzz_axis": "at 80° to its shortest bond (to Y)", "isotope": "79Br", "quadrupole_coupling_size_MHz": 91.6, "highest_NQR_line_MHz": 48.8}, "Br5": {"Vzz_1e21_V_per_m2": -8.84, "asymmetry": 0.12, "Vzz_axis": "at 77° to its shortest bond (to Y)", "isotope": "79Br", "quadrupole_coupling_size_MHz": 66.0, "highest_NQR_line_MHz": 33.1}, "Br6": {"Vzz_1e21_V_per_m2": -12.3, "asymmetry": 0.66, "Vzz_axis": "at 88° to its shortest bond (to Y)", "isotope": "79Br", "quadrupole_coupling_size_MHz": 91.8, "highest_NQR_line_MHz": 49.2}}}, "structure": {"cell": {"a": 8.703, "b": 8.743, "c": 9.238, "alpha": 70.18, "beta": 71.4, "gamma": 72.24}, "sites": [["Rb", "1a", 0, 0, 0], ["Y", "2i", 0.2199, 0.5956, 0.4771], ["Y", "2i", 0.3773, 0.5215, 0.8245], ["Y", "2i", 0.4686, 0.218, 0.5953], ["C", "2i", 0.4724, 0.506, 0.5794], ["Br", "2i", 0.055, 0.6491, 0.7836], ["Br", "2i", 0.1327, 0.281, 0.572], ["Br", "2i", 0.2153, 0.9318, 0.3541], ["Br", "2i", 0.2815, 0.5903, 0.1398], ["Br", "2i", 0.3375, 0.1926, 0.9268], ["Br", "2i", 0.4258, 0.8637, 0.7101]], "relaxed_in": "r²SCAN+rVV10", "starting_structure": "a guess, made by putting other elements into another crystal's structure, and relaxing or resizing it with learned potentials"}, "ground_state": {"method": "r²SCAN+rVV10", "program": "dft", "energy_above_hull_meV_per_atom": 0, "magnetic_order": "ferromagnetic", "kind_of_order_is_decided_in_this_method": false}, "notes_on_the_results": {"notes": ["By Löwdin's projections, Br2's p orbital along the axis of Vzz holds 1.88 electrons, and the two across it 1.77 each on average; Br4's p orbital along the axis of Vzz holds 1.89 electrons, and the two across it 1.79 each on average; Br6's p orbital along the axis of Vzz holds 1.89 electrons, and the two across it 1.78 each on average. These counts move charge from anions to cations, so they compare only between sites with like neighbours, and to about 0.03 electron. In our tests an imbalance of under 0.2 electron followed the gradient poorly.", "Where the asymmetry is near 1, Vzz's sign and axis say little.", "The remaining notes are on the crystal's structure and ground state.", "The magnetic order is undecided, since a rougher run with opposed spins, which are slight within the atomic spheres, ended near or below parallel spins and wasn't followed up.", "In r²SCAN+rVV10, a gap as narrow as this crystal's is often half the real one, or less."]}, "run_times": {"this_property": ["r²SCAN+rVV10 single point with electric field gradients (21 atoms, 80 k-points, spin-polarised): 68 s on 16 vCPUs (Intel Xeon).", "r²SCAN+rVV10 single point (21 atoms, 80 k-points, spin-polarised): 1.9 min on 16 vCPUs (Intel Xeon).", "Together these used 48 vCPU-minutes."]}}